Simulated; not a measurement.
{"formula": "C5H6N4O5", "space_group": "P2_1/c", "property": "orbital make-up of the electronic states", "method": {"name": "r²SCAN+rVV10, with Löwdin's projections of the states", "program": "our DFT code", "known_error": "In our tests on 61 crystals, our DFT code and VASP agreed within 0.05 eV on a centre and 1 point on a share nine times in ten, but another choice of orbitals often changes a share by 10 to 60% of itself, and typically moves a centre by 0.1 eV, or by 0.3 for an early metal's d and 0.7 for a metal's p."}, "notes": ["Our DFT code projects the states on free atoms' orbitals, made orthogonal by Löwdin's method, and our own script averages over energy, so counts and shares are approximate.", "A shell's centre is the mean energy of the middle 80% of its filled states, over all its element's atoms, and its marks are the means around their 10% and 90% points. Its count includes its share of the bonds, so a formally empty shell has one too.", "Energies are from the valence-band top, and states are counted down to −12 eV. A shell may have gaps between its marks, so its centre is a mean and needn't be a level. Weight in a distant band can pull a mark far out, and the centre too.", "The shares of the highest filled and the lowest empty state are means over any states that are degenerate with them. Those within 0.3 eV can differ, since a flatter band nearby can outweigh that state.", "The rest of the states lies in shells that aren't named, such as most elements' outer s, or in no orbital, as between the atoms.", "The remaining notes are on the crystal's structure and ground state.", "In a crystal of molecules, the gap in r²SCAN+rVV10 was typically 35 to 45% narrower than by G₀W₀ in our tests."], "caution": "Some of these results are doubtful; see the notes after them.", "structure": {"cell": {"a": 7.49, "b": 8.679, "c": 11.189, "beta": 96.03}, "sites": [["C", "4e", 0.1749, 0.0183, 0.117], ["C", "4e", 0.2047, 0.1335, 0.0333], ["C", "4e", 0.2185, 0.6313, 0.5911], ["C", "4e", 0.2804, 0.0921, 0.9279], ["C", "4e", 0.3172, 0.5595, 0.4069], ["H", "4e", 0.1172, 0.0417, 0.1994], ["H", "4e", 0.1991, 0.7258, 0.6513], ["H", "4e", 0.2213, 0.1308, 0.4877], ["H", "4e", 0.3083, 0.717, 0.9689], ["H", "4e", 0.3111, 0.1787, 0.8637], ["H", "4e", 0.3734, 0.5985, 0.3267], ["O", "4e", 0.0248, 0.222, 0.7081], ["O", "4e", 0.0936, 0.001, 0.6329], ["O", "4e", 0.3109, 0.527, 0.9275], ["O", "4e", 0.4813, 0.12, 0.3308], ["O", "4e", 0.5049, 0.6289, 0.8203], ["N", "4e", 0.0912, 0.142, 0.6341], ["N", "4e", 0.1654, 0.212, 0.5418], ["N", "4e", 0.2849, 0.6676, 0.4881], ["N", "4e", 0.436, 0.5113, 0.8582]], "relaxed_in": "r²SCAN+rVV10", "starting_structure": "a measured one from the Crystallography Open Database"}, "values": {"filled_shells": {"C 2p": {"electrons_per_atom": 2.7, "centre_eV": -5.11, "lower_mark_eV": -9.7, "upper_mark_eV": -1.3}, "H 1s": {"electrons_per_atom": 0.6, "centre_eV": -6.66, "lower_mark_eV": -10.5, "upper_mark_eV": -3.8}, "O 2p": {"electrons_per_atom": 4.5, "centre_eV": -3.14, "lower_mark_eV": -8.3, "upper_mark_eV": -0.7}, "N 2p": {"electrons_per_atom": 2.6, "centre_eV": -6.78, "lower_mark_eV": -9.8, "upper_mark_eV": -2.0}}, "shares_within_0.3_eV_of_the_valence_band_top_percent": {"O 2p": 95, "N 2p": 2, "C 2p": 2, "the rest": 1}, "shares_within_0.3_eV_of_the_conduction_band_bottom_percent": {"N 2p": 33, "O 2p": 32, "C 2p": 31, "the rest": 3}, "shares_of_the_highest_filled_state_percent": {"O 2p": 94, "N 2p": 3, "C 2p": 2, "the rest": 1}, "shares_of_the_lowest_empty_state_percent": {"N 2p": 34, "C 2p": 34, "O 2p": 30, "the rest": 3}}, "ground_state": {"method": "r²SCAN+rVV10", "program": "our DFT code", "energy_above_hull_meV_per_atom": 531, "magnetic_order": "none"}, "notes_on_the_results": {"notes": ["What a shell has below the lowest energy that is counted, as in the 2s bands of N, O and F, is left out, so its count can be short. That limit may run through a band here, so the marks and centres of H 1s may depend on it.", "The remaining notes are on the crystal's structure and ground state.", "Its volume ends 7% smaller than in the measured structure from which it began. The calculation leaves out thermal and zero-point expansion."]}, "run_times": {"this_property": ["Our DFT code, r²SCAN+rVV10 single point with density of states (80 atoms, 36 k-points, 280-point k-mesh for the density of states): 4.5 min on 16 vCPUs (Intel Xeon)."]}}